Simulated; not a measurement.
{"material": "Fm-3m NiSi₂(111) on P-3m1 Sb₂Te(0001)", "family": "joints between two conductors", "design": {"substrate": "Sb2Te", "film": "NiSi2", "fit": 1}, "method": "One abrupt interface between two stoichiometric slabs in vacuum, at 0 K, with the film strained to the substrate. Indices are on the axes of each space group's standard setting. Each crystal was relaxed beforehand in r²SCAN+rVV10 in VASP. The learned potential PET-MAD ranked its faces and endings, and with D3 chose the arrangement, and but for magnetic metals and some other magnets set the film's thinning and inner displacements and each slab's far face, which DFT holds as they are. r²SCAN+rVV10 in our DFT code (PAW, 480 eV, dipole correction) relaxed up to 6 Å on each side of the interface, and the same atoms of each slab alone, for up to three pairs of endings. The values are those of the pair with the highest work of separation less the cost of its two cuts, which is the potential's less what the bare slabs gain in DFT.", "check_against_measurements": {"summary": "The works were compared with published values for 30 pairs. The 6 pairs of solid elements, whose values rest on estimated surface energies, were 0.27 J/m² off (root mean square), but the 24 of a metal on a carbide, nitride or boride, mostly measured as liquid drops and then raised by 28% (the median by which the solid metals' calculated surface energies exceed their liquids' measured surface tensions), were 1.3 J/m² too high on average, and their differences hardly beat predicting none (1.15 against 1.26 J/m²). The work functions of 41 faces, nearly all of elements, were 0.31 eV off, and 0.11 eV too low on average. Works between other compounds, and the distance, are unchecked. About a fifth of the library was added after this comparison: most of its magnets, ordered alloys and semimetals, every crystal of over 24 atoms, and those with Pr, Nd or a noble gas.", "properties": {"work of separation": {"bar": "missed, with an error in a change of 1.18 J/m², against a bar of 0.45 and 1.44 for predicting no change", "least_change_taken_as_resolved": "1.45 J/m²"}, "contact potential": {"bar": "missed, with an error in a change of 0.41 eV, against a bar of 0.30 and 0.82 for predicting no change", "least_change_taken_as_resolved": "0.45 eV"}}}, "warnings": ["Nothing tests how far the two crystals would react in time, or whether this interface could be grown. Other faces, endings or oxygen contents can give very different values."], "caution": "Some of these results are doubtful; see the notes after them.", "substrate": {"formula": "Sb2Te", "space_group": "P-3m1", "lattice_lengths_A": [4.316, 4.316, 17.768], "face": "(0001)", "cells_in_the_ending": 1, "outer_planes_before_relaxing": "Sb, Sb at 1.5 Å", "on_the_relaxed_bare_face": "each element's outermost atom lies at a depth of 0.0 Å for Sb and 7.9 Å for Te", "bare_work_function_eV": 4.35}, "film": {"formula": "NiSi2", "space_group": "Fm-3m", "lattice_lengths_A": [5.375, 5.375, 5.375], "face": "(111)", "cells_in_the_ending": 1, "outer_planes_before_relaxing": "Si, Ni at 0.8 Å, Si at 1.6 Å", "on_the_relaxed_bare_face": "each element's outermost atom lies at a depth of 0.0 Å for Si and 0.7 Å for Ni", "note": "The lattice lengths are the unstrained crystal's, and the bare levels the strained film's.", "bare_work_function_eV": 4.67}, "fit": "9 cells of NiSi₂(111) on 7 of Sb₂Te(0001), with [01-1] along [5-4-10], in 112.9 Å² and 171 atoms; the film is strained by +0.1% and +0.1% in the plane and +0.0% along its normal", "values": {"work_of_separation_J_per_m2": 0.67, "shortest_distance_across_A": 2.67, "contact_potential_eV": 0.32}, "standard_errors": {"contact_potential_eV": 0.07}, "definitions": {"work_of_separation_J_per_m2": "The energy to part the interface into two relaxed slabs, with the film still strained.", "shortest_distance_across_A": "The shortest distance between an atom of the substrate and one of the film.", "contact_potential_eV": "The film's work function less the substrate's, on the bare faces that join.", "standard_errors": "Rough allowances for tied endings, a field in a slab, charge in r²SCAN's bands or a semimetal's gap on the k-mesh. They aren't statistical, and leave out the method's own error."}, "search": ["the learned potential PET-MAD, with D3's dispersion, relaxed 32 placings of 2 pairs of endings, and has a work of separation of 0.82 J/m² for this one", "Sb₂Te ends, before relaxing and in one cell of its face, in Sb, Sb at 1.5 Å", "NiSi₂ ends, before relaxing and in one cell of its face, in Si, Ni at 0.8 Å, Si at 1.6 Å"], "other_endings": ["in the same DFT with Sb₂Te ending in Te, Sb at 1.7 Å, which ranks 0.19 J/m² behind: contact potential +0.26 eV and work of separation 0.48 J/m², with a bare work function of 4.40 eV for Sb₂Te and Si–Te nearest across (its joined cell's furthest atom, of Te, moved 0.15 Å)"], "bonding": "shortest distance across 2.67 Å (Si–Sb, the film's atom first); contacts within 1.17 times their covalent radii and 0.7 Å of both atoms' shortest: Si–Sb 6.2 per nm² at 2.67–2.92 Å, Ni–Sb 0.9 per nm² at 2.78 Å", "structure": {"cell_A": [[-2.158, 11.213, 0.0], [-8.631, -7.475, 0.0], [0.0, 0.0, 43.2]], "symbols": "Te Sb Te Sb Te Sb Sb Sb Sb Te Sb Te Sb Te Sb Sb Sb Sb Te Sb Te Sb Te Sb Sb Sb Sb Te Sb Te Sb Te Sb Sb Sb Sb Te Sb Te Sb Te Sb Sb Sb Sb Te Sb Te Sb Te Sb Sb Sb Sb Te Sb Te Sb Te Sb Sb Sb Sb Si Ni Si Si Ni Si Si Ni Si Si Ni Si Si Ni Si Si Ni Si Si Ni Si Si Ni Si Si Ni Si Si Ni Si Si Ni Si Si Ni Si Si Ni Si Si Ni Si Si Ni Si Si Ni Si Si Ni Si Si Ni Si Si Ni Si Si Ni Si Si Ni Si Si Ni Si Si Ni Si Si Ni Si Si Ni Si Si Ni Si Si Ni Si Si Ni Si Si Ni Si Si Ni Si Si Ni Si Si Ni Si Si Ni Si Si Ni Si Si Ni Si Si Ni Si", "substrate_atoms": 63, "positions_from_the_learned_potential_A": [[-6.47, -1.24, 7.52], [-4.31, -2.49, 9.2], [-6.47, -3.74, 11.16], [-6.47, -1.25, 13.08], [-4.32, -2.49, 14.77], [-6.47, -3.74, 17.32], [-6.52, -1.24, 18.89], [-4.31, -2.48, 20.91], [-6.43, -3.73, 22.42], [-8.63, 2.49, 7.52], [-6.47, 1.25, 9.2], [-8.63, 0.0, 11.16], [-8.63, 2.49, 13.08], [-6.47, 1.25, 14.77], [-8.63, 0.0, 17.32], [-8.62, 2.48, 18.87], [-6.59, 1.27, 20.94], [-8.62, -0.02, 22.62], [-4.32, 2.49, 7.52], [-2.15, 1.25, 9.2], [-4.32, 0.0, 11.16], [-4.32, 2.49, 13.08], [-2.16, 1.25, 14.77], [-4.32, 0.0, 17.32], [-4.3, 2.46, 18.86], [-2.19, 1.23, 21.09], [-4.34, -0.04, 22.49], [-6.47, 6.23, 7.52], [-4.31, 4.99, 9.2], [-6.47, 3.74, 11.16], [-6.47, 6.23, 13.08], [-4.32, 4.98, 14.77], [-6.47, 3.74, 17.32], [-6.46, 6.19, 18.88], [-4.28, 4.98, 21.05], [-6.48, 3.75, 22.57], [-8.63, -4.98, 7.52], [-8.63, 4.99, 9.2], [-8.63, -7.47, 11.16], [-8.63, -4.98, 13.08], [-8.63, 4.98, 14.77], [0.0, 0.0, 17.32], [-8.63, -4.96, 18.84], [-8.64, 4.88, 20.98], [-0.02, -0.0, 22.69], [-2.16, 6.23, 7.52], [-8.63, -2.49, 9.2], [-2.16, 3.74, 11.16], [-2.16, 6.23, 13.08], [-8.63, -2.49, 14.77], [-2.16, 3.74, 17.32], [-2.18, 6.24, 18.86], [-8.6, -2.47, 21.03], [-2.14, 3.73, 22.92], [-2.16, -1.24, 7.52], [-2.15, 8.73, 9.2], [-4.32, 7.48, 11.16], [-2.16, -1.25, 13.08], [-2.16, 8.72, 14.77], [-4.32, 7.48, 17.32], [-2.13, -1.21, 18.88], [-2.09, 8.76, 20.97], [-4.33, 7.49, 22.42], [-2.68, 1.55, 35.68], [-1.24, -0.12, 34.92], [-0.52, 1.96, 34.2], [-1.24, -0.12, 32.63], [-0.52, 1.96, 31.84], [-2.68, 1.55, 31.09], [-0.53, 1.96, 29.53], [-2.69, 1.56, 28.76], [-1.26, -0.11, 28.02], [-2.72, 1.58, 26.37], [-1.33, -0.12, 25.76], [-0.46, 1.92, 24.86], [-6.27, 2.79, 35.68], [-4.83, 1.13, 34.92], [-4.11, 3.21, 34.2], [-4.84, 1.13, 32.63], [-4.12, 3.21, 31.84], [-6.27, 2.79, 31.09], [-4.11, 3.21, 29.53], [-6.28, 2.8, 28.78], [-4.85, 1.14, 28.0], [-6.29, 2.84, 26.43], [-4.91, 1.18, 25.72], [-4.17, 3.21, 24.87], [-9.87, 4.04, 35.68], [-8.43, 2.38, 34.92], [-7.71, 4.45, 34.2], [-8.43, 2.38, 32.63], [-7.71, 4.45, 31.84], [-9.87, 4.04, 31.09], [-7.72, 4.45, 29.53], [-9.88, 4.03, 28.78], [-8.43, 2.38, 28.03], [-9.93, 4.01, 26.44], [-8.44, 2.38, 25.77], [-7.66, 4.42, 24.94], [-3.4, 5.28, 35.68], [-1.96, 3.62, 34.92], [-1.24, 5.7, 34.2], [-1.96, 3.62, 32.63], [-1.24, 5.7, 31.84], [-3.4, 5.28, 31.09], [-1.23, 5.69, 29.53], [-3.38, 5.28, 28.77], [-1.95, 3.62, 27.97], [-3.34, 5.29, 26.39], [-1.92, 3.61, 25.68], [-1.23, 5.78, 24.87], [-6.99, 6.53, 35.68], [-5.55, 4.87, 34.92], [-4.83, 6.94, 34.2], [-5.55, 4.87, 32.63], [-4.83, 6.94, 31.84], [-6.99, 6.53, 31.09], [-4.83, 6.94, 29.53], [-6.99, 6.53, 28.79], [-5.54, 4.88, 28.02], [-6.99, 6.52, 26.42], [-5.5, 4.93, 25.76], [-4.82, 7.0, 24.96], [-8.43, -3.44, 35.68], [-6.99, -5.1, 34.92], [-6.27, -3.02, 34.2], [-6.99, -5.1, 32.63], [-6.27, -3.02, 31.84], [-8.43, -3.44, 31.09], [-6.27, -3.02, 29.53], [-8.43, -3.45, 28.77], [-6.99, -5.11, 28.02], [-8.42, -3.48, 26.39], [-6.97, -5.18, 25.75], [-6.26, -3.06, 24.96], [-4.12, 9.02, 35.68], [-2.68, 7.36, 34.92], [-1.96, 9.44, 34.2], [-2.68, 7.36, 32.63], [-1.96, 9.44, 31.84], [-4.11, 9.02, 31.09], [-1.96, 9.43, 29.53], [-4.12, 9.02, 28.79], [-2.67, 7.37, 28.02], [-4.12, 9.01, 26.43], [-2.64, 7.4, 25.75], [-1.95, 9.48, 24.94], [-5.55, -0.95, 35.68], [-4.11, -2.61, 34.92], [-3.39, -0.53, 34.2], [-4.12, -2.61, 32.63], [-3.4, -0.53, 31.84], [-5.55, -0.95, 31.09], [-3.4, -0.53, 29.53], [-5.55, -0.94, 28.78], [-4.12, -2.61, 28.03], [-5.56, -0.92, 26.42], [-4.14, -2.61, 25.77], [-3.45, -0.55, 24.95], [-9.15, 0.3, 35.68], [-7.71, -1.36, 34.92], [-6.99, 0.72, 34.2], [-7.71, -1.36, 32.63], [-6.99, 0.71, 31.84], [-9.15, 0.3, 31.09], [-6.99, 0.72, 29.53], [-9.14, 0.3, 28.79], [-7.71, -1.38, 28.02], [-9.11, 0.29, 26.44], [-7.69, -1.42, 25.77], [-7.06, 0.69, 24.93]], "relaxed_positions_A": [[-6.47, -1.24, 7.52], [-4.31, -2.49, 9.2], [-6.47, -3.74, 11.16], [-6.47, -1.25, 13.08], [-4.32, -2.49, 14.77], [-6.47, -3.74, 17.32], [-6.51, -1.25, 18.88], [-4.29, -2.48, 20.99], [-6.43, -3.72, 22.46], [-8.63, 2.49, 7.52], [-6.47, 1.25, 9.2], [-8.63, 0.0, 11.16], [-8.63, 2.49, 13.08], [-6.47, 1.25, 14.77], [-8.63, 0.0, 17.32], [-8.63, 2.49, 18.85], [-6.57, 1.24, 21.03], [-8.63, -0.01, 22.67], [-4.32, 2.49, 7.52], [-2.15, 1.25, 9.2], [-4.32, 0.0, 11.16], [-4.32, 2.49, 13.08], [-2.16, 1.25, 14.77], [-4.32, 0.0, 17.32], [-4.3, 2.47, 18.84], [-2.15, 1.25, 21.18], [-4.32, -0.04, 22.53], [-6.47, 6.23, 7.52], [-4.31, 4.99, 9.2], [-6.47, 3.74, 11.16], [-6.47, 6.23, 13.08], [-4.32, 4.98, 14.77], [-6.47, 3.74, 17.32], [-6.45, 6.2, 18.87], [-4.25, 4.96, 21.14], [-6.47, 3.73, 22.61], [-8.63, -4.98, 7.52], [-8.63, 4.99, 9.2], [-8.63, -7.47, 11.16], [-8.63, -4.98, 13.08], [-8.63, 4.98, 14.77], [0.0, 0.0, 17.32], [-8.63, -4.97, 18.83], [-8.61, 4.9, 21.04], [0.03, 0.01, 22.71], [-2.16, 6.23, 7.52], [-8.63, -2.49, 9.2], [-2.16, 3.74, 11.16], [-2.16, 6.23, 13.08], [-8.63, -2.49, 14.77], [-2.16, 3.74, 17.32], [-2.18, 6.23, 18.84], [-8.63, -2.49, 21.13], [-2.14, 3.73, 23.04], [-2.16, -1.24, 7.52], [-2.15, 8.73, 9.2], [-4.32, 7.48, 11.16], [-2.16, -1.25, 13.08], [-2.16, 8.72, 14.77], [-4.32, 7.48, 17.32], [-2.14, -1.21, 18.88], [-2.08, 8.79, 21.04], [-4.3, 7.48, 22.46], [-2.71, 1.53, 35.76], [-1.27, -0.13, 35.0], [-0.55, 1.94, 34.28], [-1.28, -0.13, 32.71], [-0.56, 1.94, 31.92], [-2.71, 1.53, 31.17], [-0.56, 1.96, 29.6], [-2.72, 1.56, 28.84], [-1.29, -0.1, 28.07], [-2.74, 1.59, 26.45], [-1.33, -0.09, 25.82], [-0.51, 1.95, 24.96], [-6.31, 2.77, 35.76], [-4.87, 1.11, 35.0], [-4.15, 3.19, 34.28], [-4.87, 1.11, 32.71], [-4.15, 3.19, 31.92], [-6.31, 2.77, 31.17], [-4.14, 3.23, 29.6], [-6.3, 2.82, 28.85], [-4.88, 1.15, 28.06], [-6.31, 2.87, 26.48], [-4.92, 1.19, 25.79], [-4.17, 3.23, 24.97], [-9.91, 4.02, 35.76], [-8.47, 2.36, 35.0], [-7.75, 4.44, 34.28], [-8.47, 2.36, 32.71], [-7.75, 4.43, 31.92], [-9.91, 4.02, 31.17], [-7.75, 4.46, 29.6], [-9.92, 4.04, 28.85], [-8.46, 2.39, 28.07], [-9.93, 4.04, 26.48], [-8.46, 2.41, 25.82], [-7.69, 4.45, 25.03], [-3.43, 5.26, 35.76], [-1.99, 3.6, 35.0], [-1.27, 5.68, 34.28], [-2.0, 3.6, 32.71], [-1.27, 5.68, 31.92], [-3.43, 5.27, 31.17], [-1.25, 5.7, 29.6], [-3.4, 5.3, 28.84], [-1.98, 3.63, 28.06], [-3.37, 5.33, 26.45], [-1.96, 3.64, 25.81], [-1.26, 5.76, 24.96], [-7.03, 6.51, 35.76], [-5.59, 4.85, 35.0], [-4.87, 6.93, 34.28], [-5.59, 4.85, 32.71], [-4.87, 6.93, 31.92], [-7.03, 6.51, 31.17], [-4.86, 6.95, 29.6], [-7.02, 6.54, 28.86], [-5.56, 4.9, 28.06], [-7.01, 6.55, 26.48], [-5.53, 4.94, 25.81], [-4.84, 7.0, 25.04], [-8.47, -3.46, 35.76], [-7.03, -5.12, 35.0], [-6.31, -3.04, 34.28], [-7.03, -5.12, 32.71], [-6.31, -3.04, 31.92], [-8.47, -3.46, 31.17], [-6.3, -3.02, 29.6], [-8.45, -3.45, 28.84], [-7.01, -5.11, 28.06], [-8.44, -3.45, 26.44], [-6.99, -5.13, 25.8], [-6.28, -3.03, 25.04], [-4.15, 9.0, 35.76], [-2.71, 7.34, 35.0], [-1.99, 9.42, 34.28], [-2.71, 7.34, 32.71], [-1.99, 9.42, 31.92], [-4.15, 9.0, 31.17], [-1.98, 9.43, 29.6], [-4.14, 9.02, 28.86], [-2.69, 7.38, 28.06], [-4.14, 9.04, 26.48], [-2.67, 7.43, 25.8], [-1.98, 9.5, 25.04], [-5.59, -0.96, 35.76], [-4.15, -2.63, 35.0], [-3.43, -0.55, 34.28], [-4.15, -2.62, 32.71], [-3.43, -0.55, 31.92], [-5.59, -0.96, 31.17], [-3.42, -0.52, 29.6], [-5.58, -0.93, 28.86], [-4.14, -2.59, 28.07], [-5.58, -0.9, 26.48], [-4.15, -2.58, 25.82], [-3.46, -0.51, 25.05], [-9.19, 0.28, 35.76], [-7.75, -1.38, 35.0], [-7.03, 0.7, 34.28], [-7.75, -1.38, 32.71], [-7.03, 0.7, 31.92], [-9.19, 0.28, 31.17], [-7.01, 0.73, 29.6], [-9.16, 0.3, 28.85], [-7.73, -1.37, 28.06], [-9.14, 0.31, 26.49], [-7.71, -1.38, 25.81], [-7.06, 0.72, 25.02]], "largest_force_eV_per_A": 0.025}, "notes_on_the_results": {"warnings": ["Sb₂Te has few states at its Fermi level, which its faces, strain or doping can therefore move, and it's calculated without spin–orbit coupling. On this k-mesh its slab shows a gap of 0.13 eV, within which that level is unsure, and the standard errors allow half of it."]}, "run_times": ["structure search with the learned potential PET-MAD and D3 (171 atoms): 262 s on 16 vCPUs (AMD EPYC).", "r²SCAN+rVV10 relaxation of a slab in our DFT code, 5 runs (63 to 171 atoms): 36 to 430 s each on 16 vCPUs (AMD EPYC, Intel Xeon).", "r²SCAN+rVV10 single point of a slab in our DFT code, 2 runs (171 atoms): 682 to 1,221 s each on 60 vCPUs (Intel Xeon).", "r²SCAN+rVV10 single point of a slab in our DFT code, 3 runs (63 to 108 atoms): 100 to 346 s each on 16 vCPUs (AMD EPYC)."]}